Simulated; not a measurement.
{"fragment": "cyclo[C(C(CH2)2)CCHC(CH3)CHCH]", "formula": "C10H10", "face": "Ru(10-15)", "about": "Part of a network of reactions for the thermal atomic layer deposition of Ru on itself. The slab was cut from the crystal at rev-vdW-DF2's lattice (a = 2.711, c = 4.276 Å), and is 7.2 Å thick, with its lowest 50% of atoms held. It has narrow (0001) terraces, between steps of both close-packed sorts. In rev-vdW-DF2's tests of this slab with Cl, CO and an adatom, a finer k-mesh than the energies' moved an energy of adsorption by up to 0.01 eV (0.6%), a wider cell (where the site was the same) by 0.01 eV (0.6%), and more held layers by 0.13 eV (7.0%), where the percentages are of those energies' mean size.", "method": "Plane-wave PAW DFT. rev-vdW-DF2 made the structures and vibrations, from starts that learned potentials proposed, and r²SCAN+rVV10, optB88-vdW and RPBE are single points on those structures. optB88-vdW is close kin to rev-vdW-DF2, so their agreement shows little, and RPBE has no dispersion, so it binds large fragments too weakly. A star marks what is adsorbed. Each fragment is alone in its cell on a clean face, where a film that grows is crowded and rough. Energies are electronic, with no zero-point energy unless they say so. The slab is Ru100, with its lowest 50 atoms held, in a cell of 1.69 nm² by 25 Å, with a dipole correction. Its k-mesh is 2×2 shifted for structures and 2×2 shifted for energies, which are extrapolated from a Gaussian smearing of 0.2 eV. Each energy had a search for lower electronic states. rev-vdW-DF2's also tested for a magnet, and the other methods have spin only where it found one. Free molecules and solids were relaxed in rev-vdW-DF2 too, in cells and meshes of their own, and each method has one cutoff for them and the slab. Atoms count as bonded within 1.22 times the sum of their covalent radii plus 0.1 Å, and hollows of different stacking aren't told apart. Wavenumbers are with the slab held still, so by the reduced mass the stretch of a bond to one of its atoms is too low, by up to about half where that atom is much the lighter.", "search": "The learned potential PET-MAD relaxed 112 starts, which were made by docking it at random sites. It then tried 96 changes to the lowest. Another learned potential relaxed 144 more starts. DFT relaxed 3 of the proposed structures.", "known_errors": ["Against 9 binding energies of H, O and small molecules on Ru, Rh and Ir, derived from measurements, the mean absolute error was 0.33 eV (29% of the mean size) in rev-vdW-DF2, 0.49 (43%) in r²SCAN+rVV10, 0.33 (29%) in optB88-vdW and 0.29 (25%) in RPBE. In rev-vdW-DF2, all of them were too strong. RPBE's error is mostly that of NH₃ and two alkanes, which it binds too weakly or not at all. In rev-vdW-DF2, 7 differences between them of over 0.2 eV (0.61 on average) were 25% off, and 100% had the right sign. So rev-vdW-DF2 missed our pass mark (0.2 eV and 25%, with differences under 50% off and 85% right in sign). Trends between faces are barely tested. No measured case had a halogen, a precursor or a large ligand, or was on Mo or a compound.", "A random 75 early fragments were searched again, about three times as hard and from another seed. In rev-vdW-DF2 that found a state over 0.1 eV lower (3% of a mean formation energy) in 6 of them, by at most 0.8 eV. The larger ones among them had had about 50 to 65 starts on PET-MAD, where later ones have 112."], "first_starts_that_became_something_else_on_PET-MAD": {"cyclo[C(C(CH2)2)CCC(CH3)CHCH]* + H*": 2, "cyclo[C(C(C)(CH2))CCHC(CH3)CHCH]* + 2 H*": 2, "cyclo[C(C(CH2)2)CCHC(CH3)CCH]* + H*": 2, "cyclo[C(C(CH2)2)CCHC(CH3)CHC]* + H*": 1, "others": 2}, "formation_energy_eV": {"reaction": "10 CH4(g) → cyclo[C(C(CH2)2)CCHC(CH3)CHCH]* + 15 H2(g)", "rev-vdW-DF2": 6.71, "r²SCAN+rVV10": 7.54, "optB88-vdW": 7.0, "RPBE": 10.9, "range": "4.19 eV, 52% of their mean size (0.83 eV without RPBE)", "signs": "agree"}, "in_rev-vdW-DF2": {"bonded": "C to 2 Ru (×2); H to 1 Ru; C to 1 Ru (×6); C to 3 Ru", "bonds_to_the_slab_Å": {"C1–Ru(s)": [2.18, 2.45], "H2–Ru(s)": [1.96], "C4–Ru(s)": [2.25], "C5–Ru(s)": [2.18], "C8–Ru(s)": [2.36], "C9–Ru(s)": [2.04, 2.44, 2.51], "C10–Ru(s)": [2.33], "C12–Ru(s)": [2.12], "C17–Ru(s)": [2.45, 2.5], "C19–Ru(s)": [2.1]}, "own_bonds_Å": {"C1–H2": 1.15, "C1–C4": 1.49, "C4–C5": 1.44, "C4–C8": 1.49, "C8–C9": 1.46, "C9–C10": 1.45, "C10–C12": 1.46, "C12–C13": 1.51, "C12–C17": 1.44, "C8–C19": 1.46, "C17–C19": 1.45}, "bader_charge_e": -1.07, "bader_charges_e": {"C1": -0.21, "C4": -0.07, "C5": -0.16, "C8": -0.1, "C9": -0.27, "C10": -0.13, "C12": -0.1, "C13": 0.02, "C17": -0.12, "C19": -0.13}, "work_function_eV": {"clean": 4.87, "with_it": 4.23}, "d_band_centre_of_the_bonded_atoms_when_clean_eV": -1.45, "largest_move_of_a_slab_atom_Å": 0.15, "wavenumbers_cm-1": "96 136 157 162 210 226 271 283 294 339 341 361 401 428 474 490 526 563 596 622 631 662 716 731 777 792 858 881 900 941 957 982 989 1026 1060 1113 1135 1144 1201 1245 1266 1282 1294 1345 1354 1368 1393 1404 1414 1428 2396 2830 2918 2920 2944 2970 3008 3028 3046 3074", "poses_and_their_eV_above_it_on_the_structures_mesh": [["C to 2 Ru (×2); H to 1 Ru; C to 1 Ru (×6); C to 3 Ru", 0.0], ["C to 2 Ru (×3); H to 1 Ru; C to 1 Ru (×5); C to 3 Ru", 0.4], ["C to 1 Ru (×8); C to 3 Ru", 0.4]], "structure_Å": "C1 0.00 0.00 0.77; H2 0.86 0.52 1.33; H3 -0.04 -1.00 1.23; C4 -1.28 0.75 0.93; C5 -2.43 0.08 1.47; H6 -3.20 0.70 1.95; H7 -2.26 -0.89 1.96; C8 -1.24 2.24 0.89; C9 -2.42 3.01 0.50; C10 -2.51 4.40 0.89; H11 -3.52 4.81 1.08; C12 -1.45 5.08 1.64; C13 -1.83 6.23 2.54; H14 -0.95 6.80 2.87; H15 -2.36 5.87 3.44; H16 -2.53 6.92 2.02; C17 -0.25 4.33 1.88; H18 0.48 4.74 2.59; C19 -0.18 2.90 1.64; H20 0.43 2.30 2.33; Ru(s) 0.05 -0.22 -1.40; Ru(s) 2.10 0.90 -0.13; Ru(s) -2.60 -0.08 -0.69; Ru(s) -1.23 2.21 -1.47; Ru(s) -2.54 4.60 -1.43; Ru(s) -3.90 2.30 -0.72; Ru(s) -0.44 5.74 -0.11; Ru(s) 0.91 3.34 -0.11"}, "run_times": ["a search for a fragment's poses with the learned potential PET-MAD (120 atoms): 908 s on 16 vCPUs (AMD EPYC).", "relaxations with a learned potential, and not DFT (120 atoms): 32 s on one shared H100.", "rev-vdW-DF2 relaxation of a slab, 4 runs (100 to 120 atoms): 60 to 784 s each on 16 vCPUs (AMD EPYC, Intel Xeon).", "rev-vdW-DF2 single point on a slab, with a search for lower electronic states, 3 runs (100 to 120 atoms): 44 to 4,172 s each on 16 vCPUs (AMD EPYC, Intel Xeon).", "r²SCAN+rVV10 single point on a slab, with a search for lower electronic states, 2 runs (100 to 120 atoms): 226 to 770 s each on 16 vCPUs (AMD EPYC, Intel Xeon).", "optB88-vdW single point on a slab, with a search for lower electronic states, 2 runs (100 to 120 atoms): 54 to 93 s each on 16 vCPUs (AMD EPYC).", "RPBE single point on a slab, with a search for lower electronic states, 2 runs (100 to 120 atoms): 59 to 115 s each on 16 vCPUs (Intel Xeon).", "rev-vdW-DF2 force constants of an adsorbate by finite differences in the DFT code, 4 runs (120 atoms): 1,173 to 1,893 s each on 16 vCPUs (AMD EPYC, Intel Xeon)."]}